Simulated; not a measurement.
{"formula": "Hf2TiPd3", "space_group": "Cmmm", "property": "electric field gradients and quadrupole couplings", "method": {"name": "r²SCAN", "program": "our DFT code", "known_error": "In our tests on 74 crystals, none a known magnet or with a U, 83 quadrupole couplings lay typically 10% from the measured ones, but small ones can be far off, and in four salts with nearly degenerate d orbitals Fe's Mössbauer splittings were mostly 1.6 to 3 times too large."}, "notes": ["The gradients are for atoms at rest. Vzz is the tensor's principal value of largest size. A coupling is the size of eQVzz/h, for the isotope's tabulated quadrupole moment Q (Stone, IAEA, INDC(NDS)-0833, 2021). A site's number counts its element's sites in the structure's order.", "Spin–orbit coupling is left out, which can move the gradients at and beside Hf. In our tests it moved some heavy elements' by next to nothing, and Bi's in Bi₂Se₃ by over half.", "The gradients are those of the magnetic state, whose order, uneven filling of the orbitals or slight distortion can give a site a gradient or an asymmetry that the structure's symmetry forbids. Where it makes a site's atoms differ, the largest is given. An NQR line leaves out the hyperfine field of that order, which would split it.", "The remaining notes are on the crystal's structure and ground state.", "r²SCAN can give a metal moments that are too large, or that the real one lacks, and can choose the wrong order."], "caution": "Some of these results are doubtful; see the notes after them.", "structure": {"cell": {"a": 4.511, "b": 13.964, "c": 3.349}, "sites": [["Hf", "4i", 0, 0.3419, 0], ["Ti", "2a", 0, 0, 0], ["Pd", "2c", 0.5, 0, 0.5], ["Pd", "4j", 0, 0.1798, 0.5]], "relaxed_in": "r²SCAN", "starting_structure": "a calculated one from the Alexandria database"}, "values": {"sites": {"Hf": {"Vzz_1e21_V_per_m2": 3.62, "asymmetry": 0.37, "isotope": "177Hf", "quadrupole_coupling_size_MHz": 295, "highest_NQR_line_MHz": 62.4}, "Ti": {"Vzz_1e21_V_per_m2": -1.57, "asymmetry": 0.83, "Vzz_axis": "along a", "isotope": "49Ti", "quadrupole_coupling_size_MHz": 9.41, "highest_NQR_line_MHz": 1.87}, "Pd1": {"Vzz_1e21_V_per_m2": 3.41, "asymmetry": 0.04, "isotope": "105Pd", "quadrupole_coupling_size_MHz": 54.5, "highest_NQR_line_MHz": 16.3}, "Pd2": {"Vzz_1e21_V_per_m2": 3.23, "asymmetry": 0.57, "isotope": "105Pd", "quadrupole_coupling_size_MHz": 51.5, "highest_NQR_line_MHz": 14.6}}}, "ground_state": {"method": "r²SCAN", "program": "our DFT code", "energy_above_hull_meV_per_atom": 85, "magnetic_order": "antiferromagnetic"}, "notes_on_the_results": {"notes": ["The gradient at Pd1 and Pd2 is what is left of large parts that cancel. In our repeats of gradients over 0.3 × 10²¹ V/m² that passed our other checks, our DFT code's and VASP's sizes differed by over a quarter at 3 of 36 sites of Pd and 12 of 55 of Pt.", "At Hf, Pd1 and Pd2, a coarser mesh of k-points may change the gradient by up to a quarter, or by 0.04 × 10²¹ V/m² where it is small.", "Where the asymmetry is near 1, Vzz's sign and axis say little.", "The remaining notes are on the crystal's structure and ground state.", "The crystal's relaxation moved far from the starting structure."]}, "run_times": {"this_property": ["Our DFT code, r²SCAN single point with electric field gradients, 2 runs (12 atoms, spin-polarised): 28 s (400 k-points) and 56 s (896 k-points) on 16 vCPUs (AMD EPYC)."]}}